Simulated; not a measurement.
{"formula": "Li3DyBi2S6", "space_group": "C2/m", "property": "relaxed structure and formation energy", "method": {"name": "r²SCAN", "program": "Our DFT code, and our DFT code for spin–orbit coupling", "known_error": "On compounds of trivalent lanthanides with 4f in the core in our tests, it missed measured volumes by 1.5% and five formation enthalpies by 0.1 eV per atom on average. Its competing phases and elements may have used any of our builds. Put on one zero, their energies agreed within 0.13 meV per atom in nine of ten, but about one magnetic run in fifty ended in another state."}, "notes": ["A learned potential took the relaxation's first steps, and DFT finished it. No distortion of lower symmetry was looked for, except any that an order of spins or orbitals brings, so the crystal may be unstable against one.", "The values with spin–orbit coupling rest on a further run, with no atom moved. All the others leave it out. In our tests on four compounds of Pb, formation energies lay 0.12 eV per atom below measured enthalpies on average without the coupling, and 0.03 below with it.", "The hull is built from a list of measured and predicted phases of these elements, in the same method. Most of those were relaxed by a learned potential and then loosely by DFT, which in a few left the potential's cell as it was.", "A label such as Li1 counts that element's sites, in the structure's order.", "Our list of phases has no other structure of this formula, so none was compared.", "Dy is calculated as trivalent, with its 4f electrons held in the core, so their moment and levels are left out. Its PAW file is pslibrary's, regenerated with an added f projector that was set by agreement with VASP.", "Without spin–orbit coupling, the gap in r²SCAN of a compound of Pb, Bi or Po can be far wider than the real one, as it is in PbTe and Bi₂Te₃.", "With spin–orbit coupling a gap in r²SCAN is usually too narrow, so it needn't be nearer the real one than the gap without."], "structure": {"cell": {"a": 6.846, "b": 11.868, "c": 6.656, "beta": 110.03}, "sites": [["Li", "2a", 0, 0, 0], ["Li", "4g", 0, 0.3246, 0], ["Dy", "2d", 0, 0.5, 0.5], ["Bi", "4h", 0, 0.1657, 0.5], ["S", "4i", 0.2585, 0, 0.7556], ["S", "8j", 0.2488, 0.3372, 0.7573]], "relaxed_in": "r²SCAN", "before_relaxation": {"source": "a calculated one from the Alexandria database", "space_group": "C2/m", "cell": {"a": 6.865, "b": 11.91, "c": 6.674, "beta": 110.05}, "sites": [["Li", "2a", 0, 0, 0], ["Li", "4g", 0, 0.324, 0], ["Dy", "2d", 0, 0.5, 0.5], ["Bi", "4h", 0, 0.1657, 0.5], ["S", "4i", 0.2593, 0, 0.7569], ["S", "8j", 0.249, 0.3373, 0.7584]]}}, "values": {"formation_energy_eV_per_atom": -1.271, "energy_above_hull_meV_per_atom": 2, "band_gap_eV": 2.32, "gap_is_direct": false, "least_direct_gap_eV": 2.59, "density_g_per_cm3": 5.19, "volume_Å3_per_atom": 21.17, "magnetic_order_without_4f_moments": "none", "formation_energy_with_spin_orbit_eV_per_atom": -1.21, "band_gap_with_spin_orbit_eV": 1.68, "least_direct_gap_with_spin_orbit_eV": 2.03, "dimensions_of_bonding": 3, "is_polar": false, "nearest_neighbours_Å": {"Li–S": 2.71, "Dy–S": 2.75, "Bi–S": 2.8}, "neighbours": {"Li1": "6 S (4 at 2.72 and 2 at 2.78 Å) [LiS₆ octahedron]", "Li2": "6 S (2 at 2.71, 2 at 2.72 and 2 at 2.81 Å) [LiS₆ octahedron, angles 84 to 95°]", "Dy": "6 S at 2.75 Å [DyS₆ octahedron]", "Bi": "6 S (2 at 2.80, 2 at 2.81 and 2 at 2.82 Å) [BiS₆ octahedron]", "S1": "1 Dy at 2.75 Å, 3 Li (1 at 2.78 and 2 at 2.81 Å) and 2 Bi at 2.80 Å", "S2": "3 Li (1 at 2.71 and 2 at 2.72 Å), 1 Dy at 2.75 Å and 2 Bi at 2.81 and 2.82 Å"}, "shortest_distances_of_other_pairs_Å": {"Li–Bi": 3.83, "Li–Li": 3.85, "Li–Dy": 3.87, "Bi–Bi": 3.93, "Dy–Bi": 3.95}, "lowest_mixture_of_other_formulas": [{"formula": "LiBiS2", "space_group": "R-3m", "share_of_atoms": 0.667, "formation_energy_eV_per_atom": -0.849, "structure_is_from": "the Materials Project"}, {"formula": "LiDyS2", "space_group": "R-3m", "share_of_atoms": 0.333, "formation_energy_eV_per_atom": -2.122, "structure_is_from": "the Materials Project"}], "energy_above_that_mixture_meV_per_atom": 2}, "notes_on_the_results": {"notes": ["Through its 6 S, each Li shares edges with 6 Li, 2 Dy and 4 Bi, and corners with 2 Dy and 4 Bi. Through its 6 S, Dy shares edges with 6 Li and 6 Bi, and corners with 6 Li. Through its 6 S, Bi shares edges with 6 Li, 3 Dy and 3 Bi, and corners with 6 Li.", "The formation energy is relative to bcc Li, hcp Dy (with weak ferromagnetic 5d moments in r²SCAN; another order or stacking of that metal may lie slightly lower), rhombohedral Bi and orthorhombic S₈.", "Formation energies here have false steps from one lanthanide to the next. The energy above the hull mostly cancels these steps. These calculations overstate the lanthanides' contraction. In our r²SCAN tests against measured cells, insulators' volumes were typically 2% too large with Pr or Nd and 1 to 2% too small with Dy to Tm, against 0.5% too large with Y, La or Lu.", "No moments survive from a start with parallel spins.", "The band gap is indirect, from the zone-boundary point k = (0, 1, 0) to Γ. The least direct gap lies at the zone-boundary point k = (0, 1, 0). Here k is in the reciprocal axes of the conventional cell.", "The earlier builds can't add it with PAW files that hold 4f electrons in the core. The two runs' gaps are 1.68 eV with the coupling and 2.32 eV without it, and the gap that is given adds that change to the ground state's own."]}, "run_times": {"relaxation_and_ground_state": ["The learned potential PET-OMat, first guess at the structure, which DFT may not use (12 atoms): 12 s on 4 vCPUs (AMD EPYC).", "Our DFT code, r²SCAN single point, 2 runs (12 atoms): 18 s (36 k-points, spin-polarised) and 24 s (180 k-points) on 4 vCPUs (Intel Xeon).", "Our DFT code, r²SCAN relaxation (12 atoms, 36 k-points, 5 steps): 16 s on 4 vCPUs (Intel Xeon).", "Our DFT code, r²SCAN single point with band energies (12 atoms, 36 k-points, bands at 97 k-points): 12 s on 16 vCPUs (Intel Xeon).", "Our DFT code, r²SCAN single point with band energies (12 atoms, 36 k-points, bands at 21 k-points): 14 s on 4 vCPUs (Intel Xeon).", "Our DFT code, r²SCAN single point with band energies (12 atoms, 3×3×3 k-mesh, bands at 10 k-points): 13 s on 4 vCPUs (Intel Xeon).", "Our DFT code, r²SCAN+SOC single point with band energies (12 atoms, 3×3×3 k-mesh, bands at 10 k-points, with a search for the band edges over many further k-points): 66 s on 4 vCPUs (Intel Xeon).", "Together these used 14 vCPU-minutes."]}}